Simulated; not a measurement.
{"formula": "BaCaZnP2", "space_group": "Cmc2_1", "property": "point defect", "of": {"defect": "Ca on Zn's site"}, "method": {"name": "HSE06 supercell at one k-point, with the atoms held where r²SCAN+rVV10 left them after a search in PBEsol, and corrected for its size", "program": "VASP 6.6.1, with our DFT code for the band gap and the permittivities, and pydefect 0.10.1 for the correction"}, "notes": ["Charges from +2 to −2 were calculated, in a supercell of 50 atoms whose images lie 10.9 Å apart. There, at one mean-value k-point, away from Γ, VASP relaxed 17 defect structures with PBEsol, and then, with r²SCAN+rVV10, the best at each charge that the defect held. A relaxation stops, often at its first step in the second functional, once it is predicted to gain under 4 meV more in the first or 8 meV in the second, and that gain is counted. One that runs out of steps may have up to 50 meV left. The size correction (after Kumagai and Oba) uses a static permittivity of 15.6 to 18.4 by axis.", "VASP then ran HSE06 on one of the defect's structures and on the perfect cell, with the atoms held. Those are the states that were stable in r²SCAN or might become so, and the hybrid hasn't tested any other charge. The valence-band top is the perfect cell's highest level, moved by r²SCAN's step from its k-point to the true top, and the gap of 1.2 eV is HSE06's by our DFT code.", "An electron that might trap itself beside it wasn't sought. Only the nearest neighbours are listed, so longer bonds may be left out."], "caution": "The crystal's structure or ground state is in some doubt; see the notes after the results.", "values": {"host_band_gap_eV": 1.19, "stable_charges": [0], "transition_levels": []}, "structure": {"cell": {"a": 4.205, "b": 16.826, "c": 6.932}, "sites": [["Ba", "4a", 0, 0.2021, 0], ["Ca", "4a", 0, 0.0251, 0.2988], ["Zn", "4a", 0, 0.4114, 0.1404], ["P", "4a", 0, 0.1563, 0.5543], ["P", "4a", 0, 0.446, 0.5078]], "relaxed_in": "r²SCAN+rVV10", "starting_structure": "a calculated one from the Open Quantum Materials Database"}, "ground_state": {"method": "r²SCAN+rVV10", "program": "our DFT code", "energy_above_hull_meV_per_atom": 0, "magnetic_order": "none"}, "notes_on_the_results": {"notes": ["The defect is neutral at every Fermi level, with no level found in the gap. No positive state was found to be stable in the gap. No negative state was found to be stable in the gap.", "Counting from the valence-band top, the study from r²SCAN+rVV10's energies, in the same gap, has no level in the gap.", "At a charge of 0, it has 4 P at 2.67 to 2.79 Å and 2 Ca at 3.24 Å, where Zn had 4 P at 2.46 to 2.61 Å and 2 Ca at 3.05 Å.", "The remaining notes are on the crystal's structure and ground state.", "At its size, the gap in r²SCAN+rVV10 is typically 20 to 40% too narrow, by our tests, and can be under half the real one."], "on_the_method": {"known_error": "This sort of defect wasn't checked systematically, but donors' levels deeper than 0.1 eV were 0.3 eV from measured ones on average, and anion vacancies' 0.5 eV."}}, "run_times": {"this_property": ["Our DFT code, r²SCAN single point, 2 runs (10 atoms): 11 s (48 k-points) and 21 s (162 k-points) on 4 vCPUs (AMD EPYC).", "Our DFT code, r²SCAN single point with band energies (10 atoms, 135 k-points, bands at 99 k-points): 15 s on 16 vCPUs (AMD EPYC).", "Our DFT code, r²SCAN single point with band energies (10 atoms, 135 k-points, bands at 8 k-points): 18 s on 4 vCPUs (AMD EPYC).", "Our DFT code, HSE06 single point (10 atoms, 80 k-points): 99 s on 16 vCPUs (AMD EPYC).", "Our DFT code, r²SCAN single point with band energies (10 atoms, 135 k-points, bands at 4 k-points): 17 s on 4 vCPUs (AMD EPYC).", "Our DFT code, r²SCAN DFPT Γ-point phonons, permittivity and Born charges with their ground state (10 atoms, 135 k-points, further k-points of its own for the field's response): 72 s on 16 vCPUs (AMD EPYC).", "pydefect, finite-size charge corrections, 14 runs: 1 to 3 s each on 4 vCPUs, summing to 22 s.", "Its runs, timed or not, include those on the perfect crystal, and the semilocal search for the defect's structures."]}}